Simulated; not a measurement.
{"formula": "Ni2Pt", "space_group": "Pnma", "property": "orbital make-up of the electronic states", "method": {"name": "r²SCAN, with Löwdin's projections of the states", "program": "our DFT code", "known_error": "In our tests on 61 crystals, our DFT code and VASP agreed within 0.05 eV on a centre and 1 point on a share nine times in ten, but another choice of orbitals often changes a share by 10 to 60% of itself, and typically moves a centre by 0.1 eV, or by 0.3 for an early metal's d and 0.7 for a metal's p."}, "notes": ["Our DFT code projects the states on free atoms' orbitals, made orthogonal by Löwdin's method, and our own script averages over energy, so counts and shares are approximate.", "A shell's centre is the mean energy of the middle 80% of its filled states, over all its element's atoms, and its marks are the means around their 10% and 90% points. Its count includes its share of the bonds, so a formally empty shell has one too.", "Energies are from the Fermi level, and states are counted down to −12 eV. A shell may have gaps between its marks, so its centre is a mean and needn't be a level. Weight in a distant band can pull a mark far out, and the centre too.", "Densities of states are of both spins, and are converged to about 5%, except beside narrow peaks and in dips. Those at the Fermi level are averaged over about 0.1 eV, so beside a steep edge they take in its tail.", "The rest of the states lies in shells that aren't named, such as most elements' outer s, or in no orbital, as between the atoms. Most metals' empty p shells aren't projected on, so their neighbours' counts and shares take in part of that weight.", "These states are calculated without spin–orbit coupling, which would split Pt 5d.", "The remaining notes are on the crystal's structure and ground state.", "r²SCAN can give a metal moments that are too large, or that the real one lacks, and can choose the wrong order."], "values": {"filled_shells": {"Ni 3d": {"electrons_per_atom": 8.7, "centre_eV": -2.22, "lower_mark_eV": -4.3, "upper_mark_eV": -0.8}, "Pt 5d": {"electrons_per_atom": 9.0, "centre_eV": -3.93, "lower_mark_eV": -6.2, "upper_mark_eV": -1.1}}, "states_at_the_fermi_level_per_eV_per_atom": 0.69, "mean_states_per_eV_per_atom_in_ranges_from_the_fermi_level": {"−1.5 to 0 eV": 1.6, "−0.3 to 0 eV": 0.77, "0 to 0.3 eV": 0.76, "0 to 1.5 eV": 0.65}, "shares_at_the_fermi_level_percent": {"Ni 3d": 70, "Pt 5d": 17, "the rest": 12}, "states_at_the_fermi_level_per_eV_per_atom_of_its_element": {"Ni 3d": 0.73, "Pt 5d": 0.36}}, "structure": {"cell": {"a": 5.182, "b": 2.656, "c": 10.896}, "sites": [["Ni", "4c", 0.1163, 0.25, 0.2506], ["Ni", "4c", 0.1318, 0.25, 0.5881], ["Pt", "4c", 0.1395, 0.25, 0.9114]], "relaxed_in": "r²SCAN", "starting_structure": "a calculated one from the Alexandria database"}, "ground_state": {"method": "r²SCAN", "program": "our DFT code", "energy_above_hull_meV_per_atom": 23, "magnetic_order": "ferromagnetic"}, "notes_on_the_results": {"notes": ["Within 1.5 eV of the Fermi level the density of states, per eV and atom and averaged over about 0.1 eV, is highest (2.74) at −1.20 eV. Within 1.5 eV of the Fermi level it is lowest (0.29) at the upper end of that range.", "The remaining notes are on the crystal's structure and ground state.", "Another structure of this formula, one from Alexandria in space group Cmcm, lies 17 meV per atom below the crystal."]}, "run_times": {"this_property": ["Our DFT code, r²SCAN single point with density of states (12 atoms, 364 k-points, 1,950-point k-mesh for the density of states, spin-polarised): 2.5 min on 16 vCPUs (Intel Xeon)."]}}